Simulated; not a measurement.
{"formula": "NaSr2TcH6", "space_group": "Fm-3m", "property": "refractive index and optical absorption", "method": {"name": "r²SCAN by independent particles, moved to HSE06's gap, without excitons, local fields, phonons or spin–orbit coupling", "program": "dft", "known_error": "In our tests on 54 crystals with direct gaps over 1.2 eV, it missed the refractive index measured below the gap by 3% on average, while Abbe numbers were about a quarter too high, and absorption near the edge was often only half the measured."}, "notes": ["The onsets share the error of HSE06's gap. In our tests on 150 semiconductors to which it gave 1 to 4 eV, HSE06 missed the measured gap by 0.3 eV on average, and was up to about 1 eV too narrow in ionic ones.", "The remaining notes are on the crystal's structure and ground state.", "The gap in r²SCAN is typically 20 to 30% too narrow, by our tests."], "structure": {"cell": {"a": 7.836}, "sites": [["Na", "4a", 0, 0, 0], ["Sr", "8c", 0.25, 0.25, 0.25], ["Tc", "4b", 0.5, 0.5, 0.5], ["H", "24e", 0.2718, 0, 0]], "relaxed_in": "r²SCAN", "starting_structure": "a calculated one from the Open Quantum Materials Database"}, "values": {"refractive_index_at_long_wavelengths": 2.16, "electronic_permittivity": 4.68, "refractive_index_at_589_nm": 2.27, "abbe_number": 14, "onset_of_direct_absorption_at_1_per_μm_eV": 3.16, "onset_above_band_gap_eV": 0.41, "onset_of_direct_absorption_at_10_per_μm_eV": 3.68, "direct_absorption_at_589_nm_per_μm": 0, "efficiency_of_an_ideal_solar_cell_0.5_μm_thick_by_direct_absorption_percent": 3.3}, "ground_state": {"method": "r²SCAN", "program": "dft", "energy_above_hull_meV_per_atom": 0, "magnetic_order": "none"}, "notes_on_the_results": {"notes": ["Every transition is moved up by 0.88 eV, which makes the least direct gap 2.77 eV, as in HSE06. That is also its band gap, to within 0.02 eV.", "The transition across r²SCAN's least direct gap, at X, is forbidden or nearly so: its Kane energy 2|p|²/m is under 0.01 eV. The first transition at that point whose mean Kane energy is 1 eV or more lies 2.81 eV higher.", "Direct absorption that is under 1 per μm, but can still matter in a thick piece, begins at the least direct gap of 2.77 eV.", "Up to 10 eV, the mean ε₂, smoothed by 0.1 eV, has 6 peaks, of which the lowest in energy and the most prominent are 2.9 at 4.1 eV, 9.7 at 7.0 eV, 7.0 at 8.6 eV and 6.7 at 9.2 eV.", "Sunlight (AM1.5G) offers 3.4 mA/cm² above the band gap of 2.76 eV, of which a film 500 nm thick on a mirror, with no reflection at its front, absorbs 1.5. With only the radiative loss of a perfect absorber with that gap, a film's efficiency would be 3.3%."]}, "run_times": {"this_property": ["HSE06 single point (10 atoms, 4×4×4 k-mesh): 6 s on 16 vCPUs (AMD EPYC).", "r²SCAN single point with independent-particle optics (10 atoms, 5×5×5 k-mesh, 68 bands, k·p interpolation between the k-points): 21 s on 4 vCPUs (Intel Xeon).", "r²SCAN single point with independent-particle optics (10 atoms, 5×5×5 k-mesh, 1 k-point for the optics, 30 empty bands): 6 s on 4 vCPUs (Intel Xeon).", "Together these used 3.4 vCPU-minutes."]}}